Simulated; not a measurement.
{"formula": "CuP2Se", "space_group": "Pbca", "property": "electric field gradients and quadrupole couplings", "method": {"name": "r²SCAN+rVV10", "program": "dft", "known_error": "In our tests on 74 crystals, 83 quadrupole couplings of various elements lay typically 10% from the measured ones, and within 25% four times in five, though small ones can be far off."}, "notes": ["The gradients are for atoms at rest. Vzz is the tensor's principal value of largest size. A coupling is the size of eQVzz/h, for the isotope's tabulated quadrupole moment Q (Stone, IAEA, INDC(NDS)-0833, 2021). A site's number counts its element's sites in the structure's order.", "The remaining notes are on the crystal's structure and ground state.", "r²SCAN+rVV10 puts Cu's and Ag's filled d levels too high, so such a compound's gap is typically 0.6 to 1.1 eV too narrow, and can close."], "caution": "Some of these results are doubtful; see the notes after them.", "values": {"sites": {"Cu": {"Vzz_1e21_V_per_m2": 1.64, "asymmetry": 0.87, "Vzz_axis": "at 16° to its shortest bond (to P)", "isotope": "63Cu", "quadrupole_coupling_size_MHz": 8.73, "highest_NQR_line_MHz": 4.88}, "P1": {"Vzz_1e21_V_per_m2": -8.7, "asymmetry": 0.16}, "P2": {"Vzz_1e21_V_per_m2": -7.36, "asymmetry": 0.16}, "Se": {"Vzz_1e21_V_per_m2": 43.9, "asymmetry": 0.07}}}, "structure": {"cell": {"a": 5.596, "b": 6.492, "c": 16.638}, "sites": [["Cu", "8c", 0.1613, 0.0742, 0.1205], ["P", "8c", 0.1975, 0.7161, 0.4072], ["P", "8c", 0.1959, 0.52, 0.996], ["Se", "8c", 0.0095, 0.7447, 0.6807]], "relaxed_in": "r²SCAN+rVV10", "starting_structure": "a calculated one from the Materials Cloud three-dimensional crystals database, as copied in the data set Massive Atomic Diversity"}, "ground_state": {"method": "r²SCAN+rVV10", "program": "dft", "energy_above_hull_meV_per_atom": 0, "magnetic_order": "none"}, "notes_on_the_results": {"notes": ["By Löwdin's projections, Cu's d orbitals hold 9.74 electrons, and dxy + dx²−y² − (dxz + dyz)/2 − dz² is +0.01, with z along the axis of Vzz. These counts move charge from anions to cations, so they compare only between sites with like neighbours, and to about 0.03 electron. A positive imbalance makes Vzz more positive, but uneven p orbitals, which aren't counted, often outweigh it.", "Where the asymmetry is near 1, Vzz's sign and axis say little."]}, "run_times": {"this_property": ["r²SCAN+rVV10 single point with electric field gradients (32 atoms, 72 k-points): 18 s on 16 vCPUs (AMD EPYC).", "r²SCAN+rVV10 single point (32 atoms, 72 k-points): 34 s on 16 vCPUs (AMD EPYC).", "Together these used 14 vCPU-minutes."]}}